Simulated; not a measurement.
{"material": "Ag(111) on AlPO₄(10−12) (berlinite structure)", "family": "metal films on oxides and halides", "design": {"metal": "Ag(111)", "substrate": "AlPO4(10-12)"}, "interface": "Ag(111) on AlPO₄(10−12) (berlinite structure)", "metal_structure": "fcc", "model": "A clean film on a clean face, at 0 K. It is strained to a common cell with at least six of its atoms to a layer, and never to a smaller one or a multiple of that, even where the two lattices match, so it usually meets the face at many different sites. The work of adhesion is the work to part them, or twice the metal's surface energy if that is less. The contact angle follows from it by the Young–Dupré equation.", "method": "r²SCAN+rVV10 with PAW, in the DFT code. The learned potential PET-MAD searched for the face's reconstruction and the film's placing, and DFT relaxed the lowest that it found, with the ceramic's lower half held and the film's outer layers rigid. There is no dipole correction. The search had left different reconstructions on the slab's top and its underside, and the film was laid on each. The first is the top's, and the second is the underside's, copied to the top. The work is counted from the more stable interface, which is the second, to the lower of the two bare slabs and of the two free films. The structures, the distances and the work before the sides relax are that interface's. The ceramic's surface energy is that of a slab with the lower of those two reconstructions on both sides, by r²SCAN+rVV10, with its own PAW datasets and a smooth cutoff centred on 540 eV. The metal's surface energy is for the film's own strain, by r²SCAN+rVV10, with its own PAW datasets and a smooth cutoff centred on 420 eV. The crystal was strained in the plane as the film is, and its planes' spacing was relaxed. A slab of eight such planes, with one cell in the plane and so no room to reconstruct, was relaxed along its normal, and counted from that crystal. Left free, its planes had moved sideways by under 0.5 Å. With no strain that method gives 1.20 J/m², against 1.24 at 450 eV in the DFT code. Each material's crystal and the ceramic's surface energy were calculated once beforehand, and aren't among this design's timed runs. The crystals are from the DFT code.", "check_against_measurements": {"summary": "The work of adhesion was compared with published wetting, mostly read at second hand (Harding 1970, Ogino 1973, Li 1992, Gladkikh 2015, and others). Nearly all is of liquid drops, whose works were divided by 0.78, the median ratio of the liquids' measured tensions to the calculated surface energies. On 46 pairs, changes were 0.73 J/m² off, against 0.84 for predicting none, but changes of substrate alone were no better than predicting none, and Fe, Co and Ni on silica came out about 1 J/m² too low. So the least change is supported only for a change of metal. A single contact angle, fitted to all pairs, does better, at 0.60. Pairs that reacted in the laboratory were left out, though some are allowed here, such as Ti on MgO. The angle was not scored, and the height and the barrier are unchecked. Three pairs that were found later, on Y₂O₃ and BaTiO₃, were missed by 0.4 to 0.6 J/m², and leave those figures nearly as they are. Only 16 of the listed crystals were compared, so the rest are unchecked, as are films of Sb, Bi and compounds.", "properties": {"work of adhesion": {"bar": "missed, with an error in a change of 0.73 J/m² where at most 0.45 was allowed, and 73% of signs right where 80% were needed", "least_change_taken_as_resolved": "0.8 J/m²"}}, "failed": {"a work of adhesion's change between two substrates": "an error in a change of 0.68 J/m², against a bar of 0.45 and 0.60 for predicting no change"}}, "caution": "Some of these results are doubtful; see the notes after them.", "work_of_adhesion_J_per_m2": 0.35, "work_to_part_J_per_m2": 0.35, "work_to_part_before_sides_relax_J_per_m2": 0.39, "work_to_part_by_PET_MAD_J_per_m2": 0.17, "given_back_as_sides_relax_J_per_m2": {"film": 0.0, "ceramic": 0.03}, "contact_angle_degrees": 135, "metal_surface_energy_J_per_m2": 1.2, "ceramic_surface_energy_mean_of_both_faces_J_per_m2": 1.08, "first_layer_above_highest_ceramic_atom_angstrom": 2.48, "first_layer_to_nearest_ceramic_atom": {"Ag–O": {"least_angstrom": 2.55, "mean_angstrom": 3.3, "film_atoms": 10, "film_atoms_near_the_least": 2, "near_means_within_angstrom": 0.35}, "Ag–Al": {"least_angstrom": 3.61, "mean_angstrom": 4.11, "film_atoms": 10, "film_atoms_near_the_least": 3, "near_means_within_angstrom": 0.35}, "Ag–P": {"least_angstrom": 3.84, "mean_angstrom": 4.16, "film_atoms": 10, "film_atoms_near_the_least": 6, "near_means_within_angstrom": 0.35}}, "in_the_top_angstrom_of_a_cell_of_the_bare_face": "5 O, for the reconstruction under the film", "area_angstrom2": 67.5, "film_principal_strains": [-0.02, -0.0425], "angle_as_laid_between_film_shortest_in_plane_bond_and_face_shortest_repeat_degrees": 29.4, "k_mesh": [5, 2, 1], "electron_barrier_with_HSE06_edges_eV": 2.86, "ceramic_HSE06_gap_on_its_mesh_eV": 7.84, "barrier_range_over_the_middle_atoms_eV": 0.55, "barrier_definition": "The bulk's HSE06 conduction edge, lined up on the electrostatic potential at the slab's middle atoms, less the slab's r²SCAN+rVV10 Fermi level. The range is the span of those atoms' line-ups. That span is between single sites of a thin, relaxed slab, and isn't the mean's error. In 173 test designs the innermost atoms alone moved the mean by at most about 0.25 eV.", "crystals": ["AlPO₄ is indexed in P3221, with a = 4.892 Å, c = 10.889 Å, as DFT relaxed it. It started from the Crystallography Open Database's entry 9006404, which PET-MAD relaxed first."], "structure_relaxed_by_PET_MAD": {"cell_angstrom": [[-1.635, 4.611, 0.0], [-13.004, -4.611, 0.0], [0.0, 0.0, 29.54]], "elements": ["O", "O", "Al", "P", "O", "O", "O", "O", "Al", "P", "O", "O", "O", "O", "P", "Al", "O", "O", "O", "O", "Al", "P", "O", "O", "O", "O", "Al", "P", "O", "O", "O", "O", "P", "Al", "O", "O", "O", "O", "Al", "P", "O", "O", "O", "O", "Al", "P", "O", "O", "O", "O", "P", "Al", "O", "O", "Ag", "Ag", "Ag", "Ag", "Ag", "Ag", "Ag", "Ag", "Ag", "Ag", "Ag", "Ag", "Ag", "Ag", "Ag", "Ag", "Ag", "Ag", "Ag", "Ag", "Ag", "Ag", "Ag", "Ag", "Ag", "Ag", "Ag", "Ag", "Ag", "Ag", "Ag", "Ag", "Ag", "Ag", "Ag", "Ag", "Ag", "Ag", "Ag", "Ag"], "positions_angstrom": [[-1.717, 0.103, 5.5], [-8.666, -0.375, 5.698], [-10.153, 0.272, 6.578], [-2.865, 0.334, 6.524], [-6.642, 1.108, 6.206], [-12.234, -3.357, 6.301], [-3.799, -0.872, 6.6], [-11.198, -1.119, 6.672], [-0.454, 0.154, 6.848], [-7.737, 0.216, 6.794], [-3.781, 1.554, 6.367], [-9.745, -3.112, 6.532], [-1.946, 0.547, 7.758], [-8.841, 1.001, 7.563], [-11.101, -2.605, 7.008], [-5.375, 2.04, 6.966], [-7.082, -0.817, 7.722], [-1.296, 3.596, 7.93], [-11.295, -2.778, 8.524], [-5.792, 1.951, 8.684], [-7.218, -1.161, 9.461], [-1.533, 3.453, 9.464], [-3.398, -0.469, 9.555], [-10.554, -0.31, 9.564], [-2.412, 2.233, 9.752], [-8.168, -2.576, 9.836], [-11.553, -1.703, 9.888], [-5.867, 2.903, 9.888], [-0.629, 0.097, 9.94], [-8.139, 0.191, 10.128], [-13.195, -1.258, 10.194], [-5.647, -1.239, 10.143], [-9.58, 0.616, 10.326], [-2.248, 0.601, 10.278], [-5.378, 2.137, 11.14], [-11.098, -2.661, 11.312], [-9.904, 0.576, 11.862], [-2.556, 0.785, 12.06], [-5.708, 1.923, 12.838], [-11.364, -2.647, 12.82], [-2.334, 3.305, 12.267], [-7.351, -1.448, 12.055], [-12.104, -3.888, 13.312], [-6.644, 0.534, 13.455], [-8.384, -2.631, 12.917], [-2.715, 1.984, 12.989], [-12.213, -1.426, 13.174], [-5.088, -1.353, 13.337], [-10.003, -2.524, 13.534], [-4.128, 1.98, 13.596], [-6.569, -0.988, 13.306], [-13.9, -1.008, 13.288], [-1.644, 2.115, 14.134], [-7.392, -1.87, 14.316], [-5.966, 6.091, 16.762], [-3.84, 4.242, 16.794], [-8.561, 5.185, 16.833], [-6.433, 3.336, 16.813], [-11.174, 4.256, 16.821], [-9.049, 2.412, 16.795], [-13.764, 3.331, 16.772], [-11.657, 1.487, 16.762], [-16.363, 2.395, 16.726], [-14.241, 0.552, 16.784], [-4.865, 2.989, 19.253], [-4.38, 5.758, 19.225], [-7.475, 2.073, 19.249], [-6.981, 4.839, 19.257], [-10.072, 1.154, 19.237], [-9.588, 3.912, 19.25], [-12.668, 0.224, 19.25], [-12.193, 2.988, 19.249], [-15.266, -0.707, 19.229], [-14.793, 2.065, 19.229], [-5.406, 4.499, 21.687], [-3.288, 2.654, 21.687], [-8.006, 3.577, 21.687], [-5.889, 1.732, 21.687], [-10.607, 2.654, 21.687], [-8.489, 0.81, 21.687], [-13.208, 1.732, 21.687], [-11.09, -0.112, 21.687], [-15.808, 0.81, 21.687], [-13.691, -1.034, 21.687], [-5.95, 6.036, 24.04], [-3.833, 4.191, 24.04], [-8.551, 5.113, 24.04], [-6.434, 3.269, 24.04], [-11.152, 4.191, 24.04], [-9.034, 2.347, 24.04], [-13.753, 3.269, 24.04], [-11.635, 1.425, 24.04], [-16.353, 2.347, 24.04], [-14.236, 0.503, 24.04]]}, "structure_relaxed_by_DFT": {"cell_angstrom": [[-1.635, 4.611, 0.0], [-13.004, -4.611, 0.0], [0.0, 0.0, 29.54]], "elements": ["O", "O", "Al", "P", "O", "O", "O", "O", "Al", "P", "O", "O", "O", "O", "P", "Al", "O", "O", "O", "O", "Al", "P", "O", "O", "O", "O", "Al", "P", "O", "O", "O", "O", "P", "Al", "O", "O", "O", "O", "Al", "P", "O", "O", "O", "O", "Al", "P", "O", "O", "O", "O", "P", "Al", "O", "O", "Ag", "Ag", "Ag", "Ag", "Ag", "Ag", "Ag", "Ag", "Ag", "Ag", "Ag", "Ag", "Ag", "Ag", "Ag", "Ag", "Ag", "Ag", "Ag", "Ag", "Ag", "Ag", "Ag", "Ag", "Ag", "Ag", "Ag", "Ag", "Ag", "Ag", "Ag", "Ag", "Ag", "Ag", "Ag", "Ag", "Ag", "Ag", "Ag", "Ag"], "positions_angstrom": [[-1.717, 0.103, 5.5], [-8.666, -0.375, 5.698], [-10.153, 0.272, 6.578], [-2.865, 0.334, 6.524], [-6.642, 1.108, 6.206], [-12.234, -3.357, 6.301], [-3.799, -0.872, 6.6], [-11.198, -1.119, 6.672], [-0.454, 0.154, 6.848], [-7.737, 0.216, 6.794], [-3.781, 1.554, 6.367], [-9.745, -3.112, 6.532], [-1.946, 0.547, 7.758], [-8.841, 1.001, 7.563], [-11.101, -2.605, 7.008], [-5.375, 2.04, 6.966], [-7.082, -0.817, 7.722], [-1.296, 3.596, 7.93], [-11.295, -2.778, 8.524], [-5.792, 1.951, 8.684], [-7.218, -1.161, 9.461], [-1.533, 3.453, 9.464], [-3.398, -0.469, 9.555], [-10.554, -0.31, 9.564], [-2.412, 2.233, 9.752], [-8.168, -2.576, 9.836], [-11.553, -1.703, 9.888], [-5.867, 2.903, 9.888], [-0.629, 0.097, 9.94], [-8.139, 0.196, 10.1], [-13.191, -1.256, 10.164], [-5.645, -1.228, 10.118], [-9.58, 0.616, 10.334], [-2.247, 0.601, 10.297], [-5.384, 2.134, 11.127], [-11.103, -2.647, 11.3], [-9.888, 0.573, 11.861], [-2.561, 0.778, 12.043], [-5.698, 1.939, 12.846], [-11.358, -2.651, 12.817], [-2.284, 3.3, 12.326], [-7.361, -1.445, 12.028], [-12.074, -3.905, 13.288], [-6.656, 0.55, 13.403], [-8.356, -2.641, 12.941], [-2.69, 1.964, 13.003], [-12.213, -1.442, 13.184], [-5.078, -1.314, 13.261], [-9.986, -2.511, 13.503], [-4.116, 1.972, 13.575], [-6.564, -0.973, 13.268], [-13.888, -1.024, 13.445], [-1.629, 2.009, 14.145], [-7.352, -1.856, 14.293], [-5.973, 6.109, 16.77], [-3.848, 4.26, 16.79], [-8.566, 5.198, 16.812], [-6.44, 3.352, 16.796], [-11.181, 4.27, 16.799], [-9.051, 2.424, 16.816], [-13.771, 3.346, 16.728], [-11.661, 1.497, 16.762], [-16.367, 2.42, 16.758], [-14.244, 0.56, 16.729], [-4.863, 2.998, 19.206], [-4.38, 5.77, 19.186], [-7.471, 2.084, 19.208], [-6.983, 4.846, 19.208], [-10.075, 1.16, 19.196], [-9.59, 3.925, 19.204], [-12.67, 0.229, 19.194], [-12.194, 2.995, 19.191], [-15.265, -0.691, 19.185], [-14.784, 2.071, 19.173], [-5.4, 4.496, 21.605], [-3.283, 2.652, 21.605], [-8.001, 3.574, 21.605], [-5.884, 1.73, 21.605], [-10.602, 2.652, 21.605], [-8.484, 0.808, 21.605], [-13.203, 1.73, 21.605], [-11.085, -0.115, 21.605], [-15.803, 0.808, 21.605], [-13.686, -1.037, 21.605], [-5.945, 6.033, 23.958], [-3.828, 4.189, 23.958], [-8.546, 5.111, 23.958], [-6.428, 3.266, 23.958], [-11.147, 4.189, 23.958], [-9.029, 2.344, 23.958], [-13.748, 3.266, 23.958], [-11.63, 1.422, 23.958], [-16.348, 2.344, 23.958], [-14.23, 0.5, 23.958]]}, "notes_on_the_results": {"warnings": ["The face's reconstructions come from short searches, so the film or the bare face may prefer yet another.", "To fit the cell, the film's area is reduced by over 5%. The metal's surface energy is that strained film's. The comparison with measurements used unstrained ones, so it doesn't test this one.", "The work to part, the contact angle and any cap on the work of adhesion are the strained film's too. A thick film or a drop would shed the strain, and its values would need a less strained cell."]}, "run_times": ["search of a film's placings with PET-MAD (94 atoms): 68 s on 16 vCPUs (AMD EPYC).", "r²SCAN+rVV10 relaxation of a slab, 5 runs (40 to 94 atoms): 32 to 566 s each on 16 vCPUs (AMD EPYC, Intel Xeon).", "r²SCAN+rVV10 single point of a bare slab, 2 runs (54 atoms): 11 to 13 s each on 16 vCPUs (AMD EPYC).", "r²SCAN+rVV10 single point of a bare film in the DFT code, 2 runs (40 atoms): 48 to 62 s each on 16 vCPUs (AMD EPYC, Intel Xeon).", "r²SCAN+rVV10 single point of a joined cell, 2 runs (94 atoms): 52 to 65 s each on 16 vCPUs (AMD EPYC, Intel Xeon).", "r²SCAN+rVV10 single point of a crystal (18 atoms): 4 s on 16 vCPUs (AMD EPYC).", "HSE06 single point of a crystal (18 atoms): 16 s on 16 vCPUs (Intel Xeon).", "search of a film's placings with PET-MAD (94 atoms): 114 s on 16 vCPUs (AMD EPYC).", "r²SCAN+rVV10 relaxation of a joined cell (94 atoms): 293 s on 16 vCPUs (Intel Xeon).", "r²SCAN+rVV10 relaxation of a bare slab, 2 runs (54 atoms): 43 to 53 s each on 16 vCPUs (AMD EPYC).", "r²SCAN+rVV10 relaxation of a bare film in the DFT code, 2 runs (40 atoms): 57 to 60 s each on 16 vCPUs (AMD EPYC).", "r²SCAN+rVV10 relaxation of a metal's crystal and slab, 4 runs (8 atoms): 20 to 72 s each on 16 vCPUs (AMD EPYC, Intel Xeon)."]}